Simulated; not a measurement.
{"formula": "TiAuGa2", "space_group": "Cmcm", "property": "relaxed structure and formation energy", "method": {"name": "r²SCAN", "program": "dft", "known_error": "On alloys and other crystals with few anions or none in our tests, it missed measured formation enthalpies by 0.05 eV per atom and volumes by 1.5% on average. Its competing phases and elements may have used any of our builds. Put on one zero, their energies agreed within 0.13 meV per atom in nine of ten, but about one magnetic run in fifty ended in another state."}, "notes": ["DFT took every step of the relaxation. No distortion of lower symmetry was looked for, except any that an order of spins or orbitals brings, so the crystal may be unstable against one.", "The values with spin–orbit coupling rest on a further run, with no atom moved. All the others leave it out.", "The hull is built from a list of measured and predicted phases of these elements, in the same method. Most of those were relaxed by a learned potential and then loosely by DFT, which in a few left the potential's cell as it was.", "In our tests the cohesive energies of 22 transition metals missed by 0.4 eV per atom on average, and a compound carries its elements' errors in proportion.", "The states at the Fermi level are averaged over about 0.1 eV.", "The formation energy is relative to ω-Ti (lower in r²SCAN than its usual form), fcc Au and α-Ga."], "caution": "Some of these results are doubtful; see the notes after them.", "structure": {"cell": {"a": 3.107, "b": 11.802, "c": 7.111}, "sites": [["Ti", "4c", 0, 0.0413, 0.25], ["Au", "4c", 0, 0.7444, 0.25], ["Ga", "8f", 0, 0.3904, 0.0525]], "relaxed_in": "r²SCAN", "before_relaxation": {"source": "a calculated one from the Alexandria database", "space_group": "Cmcm", "cell": {"a": 3.107, "b": 11.946, "c": 7.231}, "sites": [["Ti", "4c", 0, 0.0407, 0.25], ["Au", "4c", 0, 0.7433, 0.25], ["Ga", "8f", 0, 0.3908, 0.0513]]}}, "values": {"formation_energy_eV_per_atom": -0.348, "energy_above_hull_meV_per_atom": 75, "cohesive_energy_eV_per_atom": 3.79, "band_gap_eV": 0.0, "states_at_fermi_level_per_eV_per_atom": 0.25, "unenhanced_sommerfeld_coefficient_mJ_per_K2_per_mol_of_atoms": 0.58, "density_g_per_cm3": 9.79, "volume_Å3_per_atom": 16.3, "magnetic_order": "none", "formation_energy_with_spin_orbit_eV_per_atom": -0.358, "band_gap_with_spin_orbit_eV": 0.0, "states_at_fermi_level_with_spin_orbit_per_eV_per_atom": 0.25, "dimensions_of_bonding": 3, "is_polar": false, "nearest_neighbours_Å": {"Au–Ga": 2.68, "Ti–Ga": 2.75}, "neighbours": {"Ti": "8 Ga (4 at 2.75 and 4 at 2.77 Å), 2 Au at 2.86 Å and 2 Ti at 3.11 Å", "Au": "6 Ga (2 at 2.68 and 4 at 2.71 Å), 2 Ti at 2.86 Å and 2 Au at 3.11 Å", "Ga": "3 Au (1 at 2.68 and 2 at 2.71 Å), 4 Ga (1 at 2.69, 1 at 2.81 and 2 at 3.11 Å) and 4 Ti (2 at 2.75 and 2 at 2.77 Å)"}, "lowest_mixture_of_other_formulas": [{"formula": "TiAuGa", "space_group": "P6_3mc", "share_of_atoms": 0.5, "formation_energy_eV_per_atom": -0.489, "structure_is_from": "our own calculations"}, {"formula": "AuGa2", "space_group": "Fm-3m", "share_of_atoms": 0.25, "formation_energy_eV_per_atom": -0.225, "structure_is_from": "the Materials Project"}, {"formula": "TiGa2", "space_group": "I4_1/amd", "share_of_atoms": 0.25, "formation_energy_eV_per_atom": -0.483, "structure_is_from": "the Materials Project"}], "energy_above_that_mixture_meV_per_atom": 73}, "notes_on_the_results": {"notes": ["Started from a learned potential's guess instead, DFT relaxes the crystal into another form, which isn't clearly lower.", "The crystal lies 75 meV per atom above another structure of this formula, one from OQMD in space group P4/mmm. That structure has a formation energy of −0.424 eV per atom and 15.9 Å³ per atom, and is listed with 4 atoms in its primitive cell. On its own mesh of k-points, that structure's gap is zero in r²SCAN.", "No lower state came from starting with parallel or opposed spins.", "Its electrons could fill whole bands, but these overlap the next by at least 1.97 eV."]}, "run_times": {"relaxation_and_ground_state": ["The learned potential PET-MAD, first guess at the structure, which DFT may not use (8 atoms): 10 s on 4 vCPUs (AMD EPYC).", "r²SCAN single point, 15 runs (8 atoms): from 7 s (288 k-points, light settings) to 39 s (270 k-points, spin-polarised, light settings) on 4 vCPUs (Intel Xeon), summing to 5.1 min.", "r²SCAN single point, 8 runs (16 atoms, 144 k-points, spin-polarised, light settings): 7 to 44 s each on 16 vCPUs, summing to 1.9 min.", "r²SCAN relaxation, 3 runs (8 atoms): from 5 s (320 k-points, 6 steps) to 14 s (800 k-points, 4 steps) on 16 vCPUs, summing to 25 s.", "r²SCAN relaxation (8 atoms, 120 k-points, 5 steps): 17 s on 4 vCPUs (Intel Xeon).", "r²SCAN single point with band energies (8 atoms, 400 k-points, bands at 330 k-points): 6 s on 16 vCPUs (AMD EPYC).", "r²SCAN single point with density of states (8 atoms, 144 k-points, 1,152-point k-mesh for the density of states): 15 s on 4 vCPUs (Intel Xeon).", "r²SCAN+SOC single point with density of states (8 atoms, 144 k-points, 1,152-point k-mesh for the density of states): 11 s on 16 vCPUs (AMD EPYC).", "Together these used 65 vCPU-minutes."]}}